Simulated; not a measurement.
{"formula": "SrV2O6", "space_group": "C222", "property": "relaxed structure and formation energy", "method": {"name": "r²SCAN", "program": "dft", "known_error": "On oxides and halides in our tests, it missed measured formation enthalpies by 0.07 eV per atom and volumes by 1% on average. Its competing phases and elements may have used any of our builds. Put on one zero, their energies agreed within 0.13 meV per atom in nine of ten, but about one magnetic run in fifty ended in another state."}, "notes": ["A learned potential took the relaxation's first steps, and DFT finished it. No distortion of lower symmetry was looked for, except any that an order of spins or orbitals brings, so the crystal may be unstable against one.", "The hull is built from a list of measured and predicted phases of these elements, in the same method. Most of those were relaxed by a learned potential and then loosely by DFT, which in a few left the potential's cell as it was.", "In our tests the cohesive energies of 22 transition metals missed by 0.4 eV per atom on average, and a compound carries its elements' errors in proportion.", "A label such as Sr1 counts that element's sites, in the structure's order.", "The formation energy is relative to fcc Sr (ferromagnetic in r²SCAN, unlike the real metal; the moments lower that metal by about 8 meV per Sr atom), bcc V and O₂ molecules.", "In our tests on thirteen oxides of pentavalent V, the gap in r²SCAN was from 13% narrower than the measured one to 30% wider, and more often wider."], "structure": {"cell": {"a": 8.253, "b": 12.369, "c": 7.64}, "sites": [["Sr", "2a", 0, 0, 0], ["Sr", "4h", 0, 0.1708, 0.5], ["V", "4k", 0.25, 0.25, 0.9222], ["V", "8l", 0.184, 0.4298, 0.2598], ["O", "4j", 0, 0.5, 0.239], ["O", "8l", 0.0865, 0.2373, 0.8015], ["O", "8l", 0.1604, 0.0105, 0.7002], ["O", "8l", 0.1786, 0.3425, 0.4202], ["O", "8l", 0.2435, 0.3702, 0.0547]], "relaxed_in": "r²SCAN", "before_relaxation": {"source": "a guess, made by putting other elements into another crystal's structure, and relaxing or resizing it with learned potentials", "space_group": "C222", "cell": {"a": 8.265, "b": 12.489, "c": 7.721}, "sites": [["Sr", "2a", 0, 0, 0], ["Sr", "4h", 0, 0.1786, 0.5], ["V", "4k", 0.25, 0.25, 0.9225], ["V", "8l", 0.1844, 0.4308, 0.2565], ["O", "4j", 0, 0.5, 0.2336], ["O", "8l", 0.0856, 0.2337, 0.803], ["O", "8l", 0.1613, 0.0125, 0.7061], ["O", "8l", 0.1818, 0.345, 0.4199], ["O", "8l", 0.2391, 0.3697, 0.0528]]}}, "values": {"formation_energy_eV_per_atom": -2.816, "energy_above_hull_meV_per_atom": 1, "cohesive_energy_eV_per_atom": 5.95, "band_gap_eV": 3.19, "gap_is_direct": false, "least_direct_gap_eV": 3.27, "density_g_per_cm3": 3.65, "volume_Å3_per_atom": 14.44, "magnetic_order": "none", "dimensions_of_bonding": 3, "is_polar": false, "nearest_neighbours_Å": {"V–O": 1.63, "Sr–O": 2.55}, "neighbours": {"Sr1": "12 O (4 at 2.65, 4 at 2.69 and 4 at 3.38 Å) and 4 V at 3.39 Å", "Sr2": "10 O at 2.55 to 3.02 Å", "V1 and V2": "4 O at 1.63 to 1.80 Å [VO₄ tetrahedron, uneven bonds, angles 101 to 113°]", "O1": "2 V at 1.76 Å (170° apart)", "O2": "1 V at 1.64 Å and 2 Sr at 2.55 and 3.38 Å", "O3": "1 V at 1.66 Å and 3 Sr (1 at 2.65, 1 at 2.83 and 1 at 3.02 Å)", "O4": "1 V at 1.63 Å and 2 Sr at 2.66 and 2.73 Å", "O5": "2 V at 1.80 Å (147° apart) and 1 Sr at 2.69 Å"}, "shortest_distances_of_other_pairs_Å": {"V–V": 3.45}, "lowest_mixture_of_other_formulas": [{"formula": "Sr2V2O7", "space_group": "P4_1", "share_of_atoms": 0.611, "formation_energy_eV_per_atom": -3.033}, {"formula": "V2O5", "space_group": "P4/n", "share_of_atoms": 0.389, "formation_energy_eV_per_atom": -2.478, "structure_is_from": "our own calculations"}], "energy_above_that_mixture_meV_per_atom": 1}, "measured": ["Measured on SrV2O6 (Pnma): volume 12.49 Å³/atom (diffraction)."], "notes_on_the_results": {"notes": ["Through its 12 O, Sr1 shares faces with 4 Sr, and edges with 8 V. Through its 10 O, Sr2 shares faces with 3 Sr, edges with 2 Sr and 2 V, and corners with 6 V. Through its 4 O, each V shares edges with 2 Sr, and corners with 2 Sr and 2 V (V–O–V 147 to 170°).", "The V₂O₅ in the mixture lies 12 meV per atom below a measured form, which is in space group Pmmn (COD 2020756).", "Another structure of this formula, a measured one (COD 1540209) in space group Pnma, lies 4 meV per atom below the crystal, which counts as a tie, and its volume is about 14% smaller.", "The relaxed crystal is itself among the listed phases, one built by analogy with a form of BaV₂O₆.", "No moments survive from a start with parallel spins.", "The band gap is indirect, from Γ to the zone-boundary point k = (0, 1, 0.5). The least direct gap lies at the zone-boundary point k = (0, 1, 0.5). Here k is in the reciprocal axes of the conventional cell."]}, "run_times": {"relaxation_and_ground_state": ["The learned potential PET-OMat, first guess at the structure, which DFT may not use (27 atoms): 10 s on 4 vCPUs (AMD EPYC).", "r²SCAN single point (27 atoms, 3×3×3 k-mesh, spin-polarised): 41 s on 4 vCPUs (AMD EPYC).", "r²SCAN single point (27 atoms, 5×5×5 k-mesh): 13 s on 16 vCPUs (AMD EPYC).", "r²SCAN relaxation (27 atoms, 3×3×3 k-mesh, 7 steps): 15 s on 16 vCPUs (AMD EPYC).", "r²SCAN single point with band energies, 2 runs (27 atoms, 3×3×3 k-mesh): 13 s (bands at 19 k-points) and 18 s (bands at 57 k-points) on 16 vCPUs (AMD EPYC).", "r²SCAN single point with band energies (27 atoms, 3×3×3 k-mesh, bands at 6 k-points): 25 s on 4 vCPUs (AMD EPYC).", "Together these used 21 vCPU-minutes."]}}